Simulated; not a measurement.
{"material": "amorphous Si₅₇C₄₃ at 2.158 g/cm³", "family": "covalent amorphous films", "design": {"base": "Si", "second": "C", "second_percent": 43, "third": null, "third_percent": 0, "fourth": null, "fourth_percent": 0, "packing": 85}, "method": "VASP, version 6.6.1. Learned potentials (NEP89, and with Si also a NEP fitted to PBEsol) cool six melts of 100 to 155 atoms at the design's density, with springs that keep H₂, N₂ and O₂ from forming, and with Si also keep O from bonding to C or H. Each melt is cooled at four rates, and PET-MAD anneals the lowest in energy of those with no crystallites or stacked layers, so a design can end amorphous only because it was cooled faster. r²SCAN+rVV10 (PAW, one k-point) relaxes each glass's atoms at 0 K, and gives its stresses under strains of 1.5%, in which the potential proposes how the ions follow. Directions in which it slides are pinned, which can raise a modulus and lower κ, and a cell over 1.6 times as stiff as the median is left out. On four cells, r²SCAN gives the spectrum of independent electrons, whose empty bands are raised by HSE06's shift, and a finite field gives ε∞ and the Born charges, for κ. Where those miss their sum rule by over 0.015 e an atom the field is run again, and one that stays over 0.1 is left out. The index is from that ε∞, with the spectrum's dispersion. A cell has no ε∞ where its r²SCAN gap at the field's one k-point is under 0.25 eV, or where ε∞ differs by over 1.4 times between axes, is over 20, or lies far above its own spectrum's sum. Each cell's numbers of atoms are rounded so that it has an even number of electrons. The random starts are fixed, so a design always gives the same cells, and designs a point or two apart often share some.", "check_against_measurements": {"summary": "Against measurements on deposited films, at their measured densities, this method's mean error, and its root-mean-square error in a change, were: Young's modulus 15% high and 31% (9 cases, and 4 with no value); index 31% high and 76% (10 cases, and 7 with no value); dielectric constant κ 4% low and 23% (13 cases, and 1 with no value). Over amorphous materials of all sorts, they were 1% high and 2% for 50 bond lengths, and 1% high and 13% for 53 coordination numbers. The index did no better than predicting no change. No formation energy or thermal conductivity was compared.", "properties": {"Young's modulus": {"bar": "missed, with an error in a change of 31%, against a bar of 22% and 143% for predicting no change", "least_change_taken_as_resolved": "37%"}, "dielectric constant κ": {"bar": "missed, with an error in a change of 23%, against a bar of 15% and 40% for predicting no change", "least_change_taken_as_resolved": "27%"}, "mean bond length": {"bar": "missed, with an error in a change of 2.7% among films, against a bar of 2% and 22% for predicting no change", "least_change_taken_as_resolved": "4%"}, "mean coordination number": {"bar": "missed, with an error in a change of 13% (15% among films), against a bar of 10% and 69% for predicting no change", "least_change_taken_as_resolved": "17%"}}, "failed": {"refractive index": "an error in a change of 76%, against a bar of 3.5% and 18% for predicting no change"}}, "no_result": "Too few cells gave a relaxed glass. At this density 6 of the 6 melts ended with a large hole, or with no network that runs through the cell in all three directions, and are left out.", "run_times": ["melt and quenches on learned NEPs in LAMMPS, and an anneal on PET-MAD-S 1.6, 6 runs (100 atoms): 2,637 to 3,602 s each on 4 vCPUs (AMD EPYC, Intel Xeon)."]}